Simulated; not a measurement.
{"formula": "Hg3SeS2", "space_group": "Cc", "property": "surface energy and work function", "of": {"face": "(0 1 0)", "termination": "HgSeS, with Hg at 0.10 Å beneath it as cut"}, "method": {"name": "r²SCAN+rVV10 on a slab", "program": "dft"}, "notes": ["The cut breaks 4.0 Hg–S (2.56 Å) and 4.0 Hg–Se (2.66 Å) bonds per nm², for the two new faces together.", "The slab is bare and stoichiometric. A learned potential (PET-OMat) chose its cut and starting positions, from which r²SCAN+rVV10 relaxed it.", "The values leave out spin–orbit coupling."], "caution": "Some of these results are doubtful; see the notes after them.", "values": {"surface_energy_J_per_m2": null, "work_function_eV": null}, "structure": {"cell": {"a": 7.319, "b": 12.686, "c": 7.314, "beta": 109.46}, "sites": [["Hg", "4a", 0, 0.0821, 0], ["Hg", "4a", 0.0131, 0.2441, 0.5035], ["Hg", "4a", 0.0138, 0.4093, 0.0145], ["Se", "4a", 0.3844, 0.0843, 0.1299], ["S", "4a", 0.3835, 0.2535, 0.632], ["S", "4a", 0.3836, 0.4171, 0.1302]], "relaxed_in": "r²SCAN+rVV10", "starting_structure": "a calculated one from the Alexandria database", "slab": {"atoms": 24, "thickness_A": 12.7, "surface_cell": {"a": 7.31, "b": 7.32, "gamma": 70.5}}}, "ground_state": {"method": "r²SCAN+rVV10", "program": "dft", "energy_above_hull_meV_per_atom": 38, "magnetic_order": "none"}, "notes_on_the_results": {"notes": ["More than 3.5 Å below the face, neighbouring atoms move 0.6 Å against each other as the slab relaxes, so it may no longer be a piece of this crystal. So its figures are unreliable, and none is given as a value.", "The remaining notes are on the crystal's structure and ground state.", "The ground state's bands, in r²SCAN+rVV10, touch or overlap only slightly, and that functional can close a real gap."], "on_the_method": {"known_error": "None applies, since it gives no value."}}, "run_times": {"this_property": ["The learned potential PET-OMat, first guess at the structure, which DFT may not use (12 atoms): 17 s on 4 vCPUs (Intel Xeon).", "The learned potential PET-OMat, screening and relaxations of candidate slabs, 3 runs (at most 112 atoms): from 76 s (1 face) to 4.1 min (15 faces) on 16 vCPUs (AMD EPYC), summing to 7.9 min.", "r²SCAN+rVV10 relaxation in a fixed cell (24 atoms, 25 k-points, cell with vacuum, 7 steps): 6 s on one H100 GPU.", "r²SCAN+rVV10 single point, 2 runs: 5 s (24 atoms, 64 k-points, cell with vacuum) and 6 s (12 atoms, 704 k-points) on one H100 GPU.", "r²SCAN+rVV10 relaxation in a fixed cell, 4 runs (cell with vacuum): from 57 s (24 atoms, 25 k-points, 6 steps) to 3.5 min (48 atoms, 15 k-points, 15 steps) on 16 vCPUs (AMD EPYC), summing to 8.6 min.", "r²SCAN+rVV10 single point, 7 runs: from 50 s (24 atoms, 64 k-points, cell with vacuum) to 2.8 min (48 atoms, 40 k-points, cell with vacuum) on 16 vCPUs, summing to 12 min.", "r²SCAN+rVV10 single point with band energies, 2 runs (24 atoms, 64 k-points, bands at 20 k-points, cell with vacuum): 64 s to 2.4 min each on 16 vCPUs.", "Together these used 8.6 vCPU-hours and 17 s of an H100.", "These runs were for 5 cuts of its faces together."]}}